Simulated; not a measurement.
{"formula": "RbBiGeSe3", "space_group": "P2_1/m", "property": "electric field gradients and quadrupole couplings", "method": {"name": "r²SCAN+rVV10", "program": "dft", "known_error": "In our tests on 74 crystals, 83 quadrupole couplings of various elements lay typically 10% from the measured ones, and within 25% four times in five, though small ones can be far off."}, "notes": ["The gradients are for atoms at rest. Vzz is the tensor's principal value of largest size. A coupling is the size of eQVzz/h, for the isotope's tabulated quadrupole moment Q (Stone, IAEA, INDC(NDS)-0833, 2021, and for Bi arXiv:2503.19488). A site's number counts its element's sites in the structure's order. The gradients are calculated with harder PAW data than usual, which can change the gradients at elements other than Bi by about a tenth.", "Spin–orbit coupling is left out, which can move the gradients at and beside Bi. In our tests it moved some heavy elements' by next to nothing, and Bi's in Bi₂Se₃ by over half.", "The remaining notes are on the crystal's structure and ground state.", "Without spin–orbit coupling, the gap in r²SCAN+rVV10 of a compound of Pb, Bi or Po can be far wider than the real one, as it is in PbTe and Bi₂Te₃.", "With spin–orbit coupling a gap in r²SCAN+rVV10 is usually too narrow, so it needn't be nearer the real one than the gap without."], "caution": "Some of these results are doubtful; see the notes after them.", "structure": {"cell": {"a": 8.736, "b": 4.039, "c": 11.358, "beta": 110.31}, "sites": [["Rb", "2e", 0.2423, 0.25, 0.2907], ["Bi", "2e", 0.6336, 0.25, 0.1561], ["Ge", "2e", 0.1221, 0.25, 0.5547], ["Se", "2e", 0.1028, 0.25, 0.765], ["Se", "2e", 0.6195, 0.25, 0.8983], ["Se", "2e", 0.6718, 0.25, 0.4259]], "relaxed_in": "r²SCAN+rVV10", "starting_structure": "a calculated one from the Alexandria database"}, "values": {"sites": {"Rb": {"Vzz_1e21_V_per_m2": -3.05, "asymmetry": 0.78, "isotope": "87Rb", "quadrupole_coupling_size_MHz": 9.84, "highest_NQR_line_MHz": 5.4}, "Bi": {"Vzz_1e21_V_per_m2": 3.5, "asymmetry": 0.86, "Vzz_axis": "along c (towards a neighbouring Se)", "isotope": "209Bi", "quadrupole_coupling_size_MHz": 35.8, "highest_NQR_line_MHz": 5.58}, "Ge": {"Vzz_1e21_V_per_m2": -9.1, "asymmetry": 0.2, "isotope": "73Ge", "quadrupole_coupling_size_MHz": 43.1, "highest_NQR_line_MHz": 7.17}, "Se1": {"Vzz_1e21_V_per_m2": 15.4, "asymmetry": 0.43}, "Se2": {"Vzz_1e21_V_per_m2": -1.89, "asymmetry": 0.95}, "Se3": {"Vzz_1e21_V_per_m2": 12.7, "asymmetry": 0.59}}}, "ground_state": {"method": "r²SCAN+rVV10", "program": "dft", "energy_above_hull_meV_per_atom": 39, "magnetic_order": "none"}, "notes_on_the_results": {"notes": ["By Löwdin's projections, Bi's p orbital along the axis of Vzz holds 0.74 electrons, and the two across it 0.76 each on average. These counts move charge from anions to cations, so they compare only between sites with like neighbours, and to about 0.03 electron. In our tests an imbalance of under 0.2 electron followed the gradient poorly.", "Where the asymmetry is near 1, Vzz's sign and axis say little."]}, "run_times": {"this_property": ["r²SCAN+rVV10 single point with electric field gradients (12 atoms, 120 k-points, 800 eV cutoff): 47 s on 16 vCPUs (Intel Xeon).", "r²SCAN+rVV10 single point (12 atoms, 120 k-points): 23 s on 16 vCPUs (Intel Xeon).", "Together these used 19 vCPU-minutes."]}}